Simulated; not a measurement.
{"material": "amorphous SiO₂/largely crystalline HfO₂ with an oxide layer of 50% Ce and 50% Sn", "family": "dipole layers between amorphous silica and largely crystalline hafnia", "design": {"dopant": "Sn", "codopant": "Ce", "share": 50}, "added_cations_1e14_per_cm2": {"Ce": 3.63, "Sn": 3.63}, "method": "Learned potentials made this structure. NEP89 quenched the two films, and PET-MAD relaxed them, and then, with every mass set to 25 u, melted the middle of the stack at 5000 K, held it at 3200 K for 4.5 ps, cooled it to 1400 K in 9 ps and then to 100 K, and relaxed it. r²SCAN at 500 eV (PAW, Γ point, dipole correction) then relaxed it for up to 12 steps, towards 0.12 eV/Å. Atoms tagged 0 stayed where the potentials put them, and those tagged 2 moved as one body. The undoped stacks' and crystalline oxides' values were calculated beforehand in the DFT code, with the same PAW files. A threshold shift is the vacuum step of a blank, which is the same stack with a layer of HfO₂, less this stack's.", "check_against_measurements": "This method missed its check: for six elements, differences between mean shifts were 0.32 V off, where 0.25 was allowed and predicting no change gives 0.44. That supports a large change's direction, and not its size. The other quantities are unchecked. No measured shift was compared for Ce. No measured shift was compared for Sn.", "limits": "There is no silicon channel, gate metal or fixed charge, and the layer was put at the interface by hand. The potentials have no explicit long-range electrostatics. PET-MAD's energies favour large dipoles more than r²SCAN's do, so it probably exaggerates differences between layers. The slab's free faces can set its gap. The melt's height is fixed by an assumed volume for each oxide, which the added thickness mostly repeats.", "note": "This is one small glass. Its step scatters from glass to glass by 0.6 to 1.2 V, depending on the layer, so only the mean of many is a prediction. A state's shares are as the DFT code divides it among the atoms, and another division would give other shares.", "zero_of_the_shifts": "The blank only adds HfO₂ to HfO₂, which should shift nothing, yet its vacuum step lies 0.26 ± 0.05 V from that of the stack with no layer, for an unknown cause. So the zero of these shifts is unsure by about that much, and those from the blank were mostly more negative than the measured ones.", "threshold_shift_of_all_cells_V": {"mean": -0.331, "standard_error": 0.055, "cells": 119, "mean_from_the_stack_with_no_layer": -0.073}, "r2SCAN": {"vacuum_step_hafnia_less_silica_eV": -1.265, "slab_gap_eV": 1.065, "highest_filled_state_shares": {"O": 0.95, "Si": 0.0, "Hf": 0.03, "Sn": 0.0, "Ce": 0.01}, "lowest_empty_state_shares": {"O": 0.03, "Si": 0.0, "Hf": 0.0, "Sn": 0.0, "Ce": 0.96}, "threshold_shift_V": -0.379, "largest_force_left_eV_per_angstrom": 0.21, "dopants": {"Ce": {"effective_coordination_number": 4.65, "oxygen_bond_angstrom": 2.208, "share_of_its_oxygens_on_Si": 0.12, "share_of_its_oxygens_on_Hf": 0.82}, "Sn": {"effective_coordination_number": 4.59, "oxygen_bond_angstrom": 2.001, "share_of_its_oxygens_on_Si": 0.59, "share_of_its_oxygens_on_Hf": 0.47}}, "Si_O_Si_bridges": 41, "oxygens_on_one_Si": 14, "O_O_bonds": 0}, "structure_from_the_learned_potentials": {"cell_angstrom": [10.5, 10.5, 29.0], "elements": "O Si Si O O Si Si O O Si O O Si O O O O O Si O O O O O O O O O Si O O Si O O O Si Si O O O Si O O O Si O O Si O O Si Si Si O Si O O O O Si O O Si Si Si O Si Si O O O O O O Hf O Hf Hf O O O O Hf Hf O Hf O O O O O O Hf Hf O O Hf Hf O O Hf O O Hf Hf O O O O Hf Hf O O Hf O O Hf O O O O O Hf O O Hf O Hf O Hf O O O O Hf O O O Hf O O O O Hf Sn Ce O O Ce O O O O O O Sn O O O Ce O O Sn O Sn O Ce O", "tags": "011101000001011010001111010101010000000011110111101000111001010111011001112211222121221112221211221122122221111211211122121212111222221211221121111111111111111111111111", "positions_angstrom": [[0.079, 10.281, 7.47], [5.698, 1.804, 11.03], [7.183, 6.247, 11.894], [0.996, 3.77, 9.669], [1.404, 2.57, 7.266], [6.653, 3.684, 8.798], [5.028, 10.358, 6.834], [2.867, 2.865, 5.156], [10.083, 4.404, 7.49], [9.795, 4.608, 5.878], [2.537, 8.238, 8.238], [8.09, 3.458, 9.509], [1.362, 2.436, 5.645], [0.465, 4.183, 17.965], [1.935, 10.062, 12.623], [9.0, 10.304, 5.311], [8.037, 7.075, 10.78], [5.268, 10.115, 8.413], [1.043, 3.939, 8.066], [8.203, 4.44, 5.527], [8.95, 9.066, 9.092], [5.879, 5.62, 11.183], [7.086, 9.618, 13.529], [0.974, 9.457, 9.778], [4.459, 1.349, 6.531], [6.504, 7.174, 12.997], [0.972, 0.906, 5.254], [5.275, 7.878, 9.805], [0.024, 10.211, 5.832], [8.989, 10.202, 16.038], [4.045, 9.175, 6.301], [1.397, 1.158, 12.887], [6.815, 3.069, 7.31], [0.403, 8.743, 5.311], [2.076, 5.134, 7.671], [9.358, 0.05, 8.522], [3.682, 5.298, 7.893], [0.218, 3.483, 5.118], [10.279, 6.094, 5.428], [7.656, 1.917, 5.191], [5.371, 6.214, 9.772], [0.939, 7.03, 10.188], [8.099, 5.107, 12.558], [9.66, 3.82, 15.243], [0.621, 7.326, 6.051], [3.907, 5.584, 9.472], [5.619, 2.75, 9.684], [5.609, 9.527, 9.887], [7.062, 9.508, 10.597], [2.228, 7.192, 5.841], [6.169, 8.378, 13.967], [4.264, 2.882, 6.002], [7.805, 0.562, 6.056], [8.265, 0.832, 7.601], [8.632, 2.308, 10.499], [5.033, 0.309, 10.787], [6.309, 5.3, 8.732], [6.435, 10.212, 6.052], [4.238, 3.925, 7.259], [1.759, 5.674, 13.381], [4.31, 6.599, 7.139], [6.443, 7.823, 15.488], [3.308, 7.849, 6.85], [0.709, 3.545, 11.242], [1.074, 8.043, 8.899], [9.457, 1.1, 9.773], [7.058, 3.302, 5.739], [8.428, 8.651, 10.589], [1.034, 5.688, 14.802], [5.545, 3.432, 5.122], [0.199, 7.421, 7.636], [9.669, 3.073, 11.476], [9.811, 4.047, 20.275], [9.475, 9.001, 11.795], [4.267, 3.802, 22.356], [0.385, 3.805, 23.831], [5.891, 2.144, 19.793], [0.065, 8.932, 19.657], [5.682, 5.557, 21.874], [3.153, 5.552, 22.068], [2.827, 0.301, 23.879], [0.644, 9.084, 14.877], [6.93, 2.051, 23.457], [8.165, 5.366, 19.799], [8.404, 5.553, 22.069], [6.931, 9.051, 23.457], [1.232, 9.32, 17.947], [2.38, 1.723, 14.036], [6.716, 6.537, 19.249], [8.076, 7.301, 23.881], [5.636, 3.805, 23.829], [5.68, 2.055, 21.871], [4.967, 8.964, 16.432], [1.682, 9.05, 23.458], [7.843, 1.985, 17.692], [3.936, 9.293, 18.254], [1.681, 5.551, 23.459], [4.268, 7.302, 22.358], [6.838, 4.852, 15.589], [9.01, 6.962, 16.058], [1.681, 2.051, 23.457], [0.386, 0.305, 23.83], [4.848, 6.907, 17.453], [9.518, 3.802, 22.357], [9.518, 7.304, 22.357], [0.385, 7.307, 23.833], [0.431, 2.056, 21.873], [6.182, 0.159, 16.274], [9.829, 0.298, 20.159], [6.874, 6.349, 17.03], [10.224, 8.529, 16.534], [3.154, 9.051, 22.069], [1.938, 7.338, 12.956], [6.174, 2.919, 16.553], [8.077, 0.301, 23.879], [1.665, 7.593, 19.813], [5.422, 9.197, 19.742], [4.575, 2.955, 15.435], [2.826, 7.299, 23.881], [3.153, 2.054, 22.068], [6.441, 8.774, 17.988], [8.403, 9.053, 22.069], [10.283, 5.323, 16.412], [2.827, 3.801, 23.882], [9.577, 7.073, 20.216], [9.517, 0.303, 22.356], [4.391, 0.396, 20.227], [4.882, 5.526, 19.327], [7.27, 3.598, 20.008], [4.266, 0.303, 22.356], [5.635, 0.306, 23.83], [0.432, 5.557, 21.874], [8.403, 2.053, 22.067], [5.635, 7.305, 23.832], [7.639, 10.397, 17.642], [0.432, 9.055, 21.873], [3.08, 7.864, 15.995], [7.303, 2.361, 14.626], [6.932, 5.551, 23.458], [5.682, 9.055, 21.874], [9.119, 8.977, 18.247], [6.86, 0.287, 19.57], [8.077, 3.801, 23.881], [2.743, 7.559, 17.965], [3.77, 3.075, 13.702], [1.032, 5.522, 19.618], [1.627, 2.247, 11.676], [4.969, 2.51, 12.272], [8.484, 0.52, 14.134], [10.352, 1.083, 13.299], [1.255, 1.668, 18.441], [4.943, 2.03, 17.999], [0.82, 6.845, 17.418], [4.62, 8.879, 14.121], [4.439, 7.403, 20.218], [2.552, 9.01, 14.448], [3.223, 4.939, 13.421], [2.964, 5.602, 18.655], [4.49, 3.742, 20.24], [9.835, 2.262, 19.023], [5.875, 4.543, 17.785], [7.348, 1.732, 11.368], [0.916, 8.526, 11.56], [0.959, 4.836, 12.196], [8.073, 4.141, 14.229], [3.333, 10.388, 15.904], [2.985, 0.841, 17.774], [8.58, 5.3, 17.87]]}, "structure_after_r2SCAN": {"cell_angstrom": [10.5, 10.5, 29.0], "elements": "O Si Si O O Si Si O O Si O O Si O O O O O Si O O O O O O O O O Si O O Si O O O Si Si O O O Si O O O Si O O Si O O Si Si Si O Si O O O O Si O O Si Si Si O Si Si O O O O O O Hf O Hf Hf O O O O Hf Hf O Hf O O O O O O Hf Hf O O Hf Hf O O Hf O O Hf Hf O O O O Hf Hf O O Hf O O Hf O O O O O Hf O O Hf O Hf O Hf O O O O Hf O O O Hf O O O O Hf Sn Ce O O Ce O O O O O O Sn O O O Ce O O Sn O Sn O Ce O", "tags": "011101000001011010001111010101010000000011110111101000111001010111011001112211222121221112221211221122122221111211211122121212111222221211221121111111111111111111111111", "positions_angstrom": [[0.079, 10.281, 7.47], [5.708, 1.748, 11.025], [7.294, 6.17, 11.74], [1.008, 3.71, 9.66], [1.404, 2.57, 7.266], [6.658, 3.653, 8.812], [5.028, 10.358, 6.834], [2.867, 2.865, 5.156], [10.083, 4.404, 7.49], [9.795, 4.608, 5.878], [2.537, 8.238, 8.238], [8.099, 3.416, 9.518], [1.362, 2.436, 5.645], [0.62, 4.186, 17.791], [2.002, 10.051, 12.544], [9.0, 10.304, 5.311], [8.058, 6.971, 10.553], [5.268, 10.115, 8.413], [1.043, 3.939, 8.066], [8.203, 4.44, 5.527], [8.945, 9.051, 9.028], [5.806, 5.761, 11.26], [7.08, 9.623, 13.372], [0.96, 9.456, 9.759], [4.459, 1.349, 6.531], [7.05, 7.082, 13.024], [0.972, 0.906, 5.254], [5.21, 7.872, 9.768], [0.024, 10.211, 5.832], [9.114, 10.214, 15.821], [4.045, 9.175, 6.301], [1.383, 1.097, 12.896], [6.815, 3.069, 7.31], [0.403, 8.743, 5.311], [2.076, 5.134, 7.671], [9.358, 0.05, 8.522], [3.682, 5.298, 7.893], [0.218, 3.483, 5.118], [10.279, 6.094, 5.428], [7.656, 1.917, 5.191], [5.333, 6.218, 9.792], [0.939, 7.025, 10.174], [8.104, 4.874, 12.241], [9.726, 3.898, 15.084], [0.621, 7.326, 6.051], [3.89, 5.559, 9.476], [5.631, 2.71, 9.694], [5.604, 9.494, 9.868], [7.062, 9.41, 10.558], [2.228, 7.192, 5.841], [6.339, 8.267, 13.807], [4.264, 2.882, 6.002], [7.805, 0.562, 6.056], [8.265, 0.832, 7.601], [8.644, 2.273, 10.511], [5.051, 0.257, 10.797], [6.302, 5.266, 8.81], [6.435, 10.212, 6.052], [4.238, 3.925, 7.259], [1.86, 5.637, 13.273], [4.31, 6.599, 7.139], [6.629, 7.871, 15.37], [3.308, 7.849, 6.85], [0.743, 3.477, 11.231], [1.076, 8.035, 8.889], [9.458, 1.065, 9.789], [7.058, 3.302, 5.739], [8.434, 8.563, 10.492], [1.167, 5.716, 14.705], [5.545, 3.432, 5.122], [0.199, 7.421, 7.636], [9.713, 2.988, 11.488], [10.008, 4.167, 20.1], [9.452, 8.856, 11.734], [4.478, 3.96, 22.2], [0.596, 3.963, 23.675], [5.996, 2.258, 19.663], [0.216, 9.101, 19.48], [5.894, 5.715, 21.718], [3.364, 5.71, 21.912], [3.038, 0.459, 23.723], [0.834, 8.95, 14.72], [7.142, 2.209, 23.301], [8.306, 5.428, 19.686], [8.615, 5.71, 21.913], [7.143, 9.209, 23.301], [1.331, 9.349, 17.722], [2.278, 1.755, 14.098], [6.896, 6.602, 19.056], [8.287, 7.459, 23.725], [5.847, 3.963, 23.673], [5.891, 2.213, 21.715], [5.133, 8.981, 16.266], [1.893, 9.208, 23.302], [8.03, 2.092, 17.38], [4.067, 9.546, 18.003], [1.893, 5.709, 23.303], [4.479, 7.46, 22.202], [6.918, 4.936, 15.406], [9.115, 6.99, 15.943], [1.892, 2.209, 23.301], [0.597, 0.463, 23.674], [5.024, 7.032, 17.327], [9.73, 3.96, 22.201], [9.729, 7.462, 22.201], [0.596, 7.465, 23.677], [0.642, 2.214, 21.717], [6.383, 0.204, 16.01], [10.074, 0.509, 19.928], [7.067, 6.405, 16.891], [10.35, 8.584, 16.373], [3.365, 9.209, 21.913], [2.064, 7.28, 12.806], [6.313, 3.021, 16.403], [8.288, 0.459, 23.723], [1.816, 7.776, 19.683], [5.54, 9.395, 19.559], [4.499, 2.807, 15.463], [3.037, 7.457, 23.725], [3.364, 2.212, 21.912], [6.575, 8.908, 17.837], [8.614, 9.211, 21.913], [10.406, 5.377, 16.282], [3.039, 3.959, 23.726], [9.758, 7.213, 20.042], [9.728, 0.461, 22.2], [4.614, 0.575, 20.121], [5.02, 5.685, 19.144], [7.47, 3.647, 19.803], [4.478, 0.461, 22.2], [5.846, 0.464, 23.674], [0.644, 5.715, 21.718], [8.615, 2.211, 21.911], [5.846, 7.463, 23.676], [7.786, 10.492, 17.467], [0.643, 9.213, 21.717], [3.239, 7.884, 15.889], [7.26, 2.496, 14.472], [7.143, 5.709, 23.302], [5.893, 9.213, 21.718], [9.253, 9.121, 18.096], [7.036, 0.446, 19.356], [8.289, 3.959, 23.725], [2.88, 7.752, 17.861], [3.763, 3.006, 13.679], [1.153, 5.718, 19.485], [1.664, 2.196, 11.698], [4.97, 2.431, 12.278], [8.347, 0.597, 14.044], [10.333, 0.945, 13.248], [1.413, 1.668, 17.863], [5.129, 2.069, 17.821], [0.931, 6.891, 17.313], [4.742, 8.535, 13.805], [4.608, 7.582, 20.018], [2.728, 8.833, 14.228], [3.306, 4.872, 13.342], [3.092, 5.773, 18.544], [4.676, 3.892, 20.063], [10.056, 2.429, 18.724], [5.992, 4.631, 17.615], [7.358, 1.684, 11.376], [0.911, 8.525, 11.53], [1.002, 4.79, 12.152], [8.156, 4.219, 14.056], [3.608, 10.336, 15.43], [3.194, 1.153, 17.039], [8.747, 5.313, 17.75]]}, "run_times": ["melt and quench of 2 cells with the learned potential PET-MAD, 64 runs (168 atoms): 2,200 to 5,643 s each on 4 vCPUs (AMD EPYC, Intel Xeon).", "r²SCAN relaxation, 127 runs (168 atoms): 482 to 7,716 s each on 16 vCPUs (AMD EPYC, Intel Xeon).", "HSE06 single point, 4 runs (168 atoms): 494 to 1,278 s each on 16 vCPUs (AMD EPYC, Intel Xeon)."]}